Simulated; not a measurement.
{"formula": "Sr2FeRhO6", "space_group": "Fm-3m", "property": "Bader charges", "method": {"name": "r²SCAN+U (U = 2.5 eV on Fe), with Bader's analysis of the density", "program": "our DFT code", "known_error": "In our tests on over 100 crystals, our DFT code's and VASP's mean charges of an element differed by 0.01 e in the median, and by about 0.3 e at most, in perchlorates, where our DFT code's match a calculation with all the electrons."}, "notes": ["A Bader charge is not an oxidation state: in a salt it's usually smaller, and in an alloy it also counts how the atoms share the space.", "Our own script averages the atoms' charges, and gives any maximum of the density on a bond between two like atoms of a non-metal or metalloid to those atoms.", "Electrons between the atoms, as in an electride, count as an atom's unless the density has a maximum there.", "The remaining notes are on the crystal's structure and ground state.", "r²SCAN+U can choose the wrong magnetic order, or give one to a crystal that really has none."], "caution": "The crystal's structure or ground state is in some doubt; see the notes after the results.", "values": {"mean_charges_e": {"Sr": 1.64, "Fe": 1.93, "Rh": 1.82, "O": -1.17}, "mean_basin_volumes_Å3": {"Sr": 15.7, "Fe": 7.1, "Rh": 9.7, "O": 12.1}}, "structure": {"cell": {"a": 7.844}, "sites": [["Sr", "8c", 0.25, 0.25, 0.25], ["Fe", "4a", 0, 0, 0], ["Rh", "4b", 0.5, 0.5, 0.5], ["O", "24e", 0.2521, 0, 0]], "relaxed_in": "r²SCAN+U (U = 2.5 eV on Fe)", "starting_structure": "a calculated one from the Alexandria database"}, "ground_state": {"method": "r²SCAN+U", "program": "our DFT code", "energy_above_hull_meV_per_atom": 0, "magnetic_order": "ferromagnetic"}, "notes_on_the_results": {"notes": ["The remaining notes are on the crystal's structure and ground state.", "The Rh ions lie on a symmetry axis and, by a rough count from the net moment, may have their d level partly filled. Uniform strains that split it led to no clearly lower state, but no run started from a Jahn–Teller distortion that alternates from ion to ion. So r²SCAN+U could have missed a gap that needs such a distortion, or an order of the orbitals or charges.", "The crystal comes out as a metal with its U, which suits insulators: a U favours moments, and an order of charges or orbitals that would open a gap can be missed.", "The ground state leaves out spin–orbit coupling, which is strong on Rh, and can change or remove the moments, and with them the order and any gap."]}, "run_times": {"this_property": ["Our DFT code, r²SCAN+U single point with Bader charges (10 atoms, 1,024 k-points, spin-polarised): 34 s on 4 vCPUs (AMD EPYC)."]}}